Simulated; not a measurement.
{"formula": "AgCuAl2Te4", "space_group": "I-4", "property": "surface energy and band edges", "of": {"face": "(1 0 1)", "terminations": ["Ag, with Te at 0.72 Å beneath it as cut", "Te, with Al at 0.69 Å beneath it as cut"]}, "method": {"name": "r²SCAN+rVV10 on a slab, with HSE06 for the band edges that are marked so", "program": "dft", "known_error": "In our tests on ten faces, ionisation energies were on average 0.4 eV off in HSE06 and 0.8 in r²SCAN, and up to 1.1 and 1.7 too low (MgO), and seven faces' affinities 0.3 and 0.4 eV off on average, and up to 0.9 and 1.2; the surface energy is untested."}, "notes": ["The cut breaks 4.8 Ag–Te (2.75 Å), 2.4 Al–Te (2.64 Å) and 2.4 Cu–Te (2.58 Å) bonds per nm², for the two new faces together.", "The slab's two sides differ, so its energy and stress are their means, and any pair of numbers is in the order of the terminations.", "The slab is bare and stoichiometric. A learned potential (PET-OMat) chose its cut and starting positions, from which r²SCAN+rVV10 relaxed it, with its middle held. A reconstruction may have been missed.", "The remaining notes are on the crystal's structure and ground state.", "r²SCAN+rVV10 puts Cu's and Ag's filled d levels too high, so such a compound's gap is typically 0.6 to 1.1 eV too narrow, and can close.", "With spin–orbit coupling a gap in r²SCAN+rVV10 is usually too narrow, so it needn't be nearer the real one than the gap without."], "caution": "Some of these results are doubtful; see the notes after them.", "values": {"mean_surface_energy_J_per_m2": 0.51, "ionisation_energy_eV": [5.05, 5.22], "electron_affinity_eV": [3.46, 3.62], "ionisation_energy_hse06_eV": [5.41, 5.6], "electron_affinity_hse06_eV": [3.29, 3.47], "mean_tensile_surface_stress_averaged_over_directions_N_per_m": 0.1, "outer_atoms_move_out_from_slab_middle_A": [{"Ag": -1.03}, {"Te": -0.12}]}, "structure": {"cell": {"a": 6.16, "c": 12.05}, "sites": [["Ag", "2a", 0, 0, 0], ["Cu", "2c", 0, 0.5, 0.25], ["Al", "2b", 0, 0, 0.5], ["Al", "2d", 0, 0.5, 0.75], ["Te", "8g", 0.2372, 0.2445, 0.3692]], "relaxed_in": "r²SCAN+rVV10", "starting_structure": "a calculated one from the Open Quantum Materials Database", "slab": {"atoms": 32, "thickness_A": 21.9, "surface_cell": {"a": 6.16, "b": 7.43, "gamma": 114.5}}}, "ground_state": {"method": "r²SCAN+rVV10", "program": "dft", "energy_above_hull_meV_per_atom": 7, "magnetic_order": "none"}, "notes_on_the_results": {"notes": ["Relaxing moves Ag atoms by up to 1.3 Å, so the values are of a face that has rearranged, and may no longer end as it was cut.", "The values leave out spin–orbit coupling, which takes the crystal's gap from 1.59 to 1.45 eV, and can move both band edges.", "Another cut of this face gives 0.49 J/m², as the mean of its two sides."]}, "run_times": {"this_property": ["The learned potential PET-OMat, first guess at the structure, which DFT may not use (8 atoms): 9 s on 4 vCPUs (AMD EPYC).", "The learned potential PET-OMat, screening and relaxations of candidate slabs, 4 runs (at most 128 atoms): from 61 s (1 face) to 5.7 min (14 faces) on 16 vCPUs (AMD EPYC), summing to 9.4 min.", "r²SCAN+rVV10 single point, 17 runs: from 12 s (8 atoms, 160 k-points) to 2.9 min (40 atoms, 56 k-points, cell with vacuum) on 16 vCPUs (AMD EPYC), summing to 13 min.", "r²SCAN+rVV10 single point, 7 runs: from 14 s (8 atoms, 54 k-points) to 35 s (24 atoms, 4 k-points, cell with vacuum) on 4 vCPUs (AMD EPYC), summing to 2.8 min.", "r²SCAN+rVV10 relaxation in a fixed cell, 8 runs (cell with vacuum): from 29 s (24 atoms, 9 k-points, 4 steps) to 3.3 min (64 atoms, 8 k-points, 7 steps) on 16 vCPUs (AMD EPYC), summing to 8.2 min.", "r²SCAN+rVV10 single point with band energies, 4 runs (cell with vacuum): from 51 s (32 atoms, 12 k-points, bands at 20 k-points) to 3.7 min (64 atoms, 10 k-points, bands at 17 k-points) on 16 vCPUs (AMD EPYC), summing to 6.6 min.", "r²SCAN+rVV10 single point with band energies, 2 runs (8 atoms, bands at 1 k-point): 10 s (32 k-points) and 11 s (4×4×4 k-mesh) on 4 vCPUs (AMD EPYC).", "HSE06 single point with band energies (8 atoms, 4×4×4 k-mesh, bands at 2 k-points): 36 s on 16 vCPUs (AMD EPYC).", "HSE06 single point, 4 runs (cell with vacuum): from 4.7 min (24 atoms, 4 k-points) to 15 min (40 atoms, 3 k-points) on 16 vCPUs (AMD EPYC), summing to 35 min.", "Together these used 20 vCPU-hours.", "These runs were for 5 cuts of its faces together."]}}